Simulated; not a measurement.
{"material": "amorphous Al₀.₉Be₀.₁O₁.₂₄N₀.₁₄ on GaN", "family": "amorphous insulators on GaN and silicon carbide", "design": {"channel": "GaN", "host": "Al", "guest": "Be", "share": 0.1, "nitrogen": 0.1}, "what": "one periodic stack of amorphous Al₀.₉Be₀.₁O₁.₂₄N₀.₁₄ and GaN(0001), with two interfaces", "formula": "Al51Be6Ga120H18N129O78", "method": "Quenched from the melt with the learned potential PET-MAD, and partly relaxed in r²SCAN with the channel's inner planes held. The barriers use this stack's line-up, HSE06 edges for the channel, and dielectric-dependent PBE0 edges for the vibrating glass. The channel is two mirrored halves, whose backs are capped with hydrogen and face each other across a gap.", "check_against_measurements": {"summary": "Barriers for holes were compared with 18 photoemission values from three groups, mostly of simple oxides on GaN. A change of insulator within one group's values was 0.63 eV off, against 1.03 eV for predicting no change, but among the metal oxides alone it was hardly better than predicting no change. Barriers for electrons failed the same check (1.6 eV off, no better than no change), and oxynitrides, the interface's own dipole and the other properties are unchecked.", "properties": {"barrier for holes": {"bar": "missed, with an error in a change of 0.63 eV, where 0.5 was allowed and predicting no change gives 1.03", "least_change_taken_as_resolved": "0.65 eV"}}, "failed": {"barrier for electrons": "an error in a change of 1.63 eV, against a bar of 0.50 and 1.60 for predicting no change"}}, "known_limit": "Against 12 measured cases on GaN and SiC, ten of this method's conduction edges were within about 0.8 eV, as often high as low. MgO's was about 3 eV too low, and that of an oxide of Al and Ti 1.5 eV too high. So a change in the barrier for electrons between insulators was no better than predicting none.", "caveats": ["By our own rule, a cell is partly crystallised if its cations' strongest Bragg peak is over half a perfect crystal's. Glassy ones have 0.15 to 0.4 of it, and some lie between.", "The hybrid's gaps of these glasses can miss those of real films by about 2 eV either way. Silica's is 9.9 eV against a measured 8.9 (Afanas'ev and Stesmans, 2000), and MgO's barriers on GaN are 2.3 eV for holes and 0.1 for electrons, against a measured 1.2 and 2.8 (Supardan and colleagues, 2019)."], "against_photoemission": "This very pair wasn't compared. In the check's Al₂O₃ on GaN, the insulator's conduction edge over the channel's valence edge is 0.13 eV above the median of 3 series of measurements (whose values span 0.8 eV), and the barrier for holes is within 0.1 eV of the median of 2 series of measurements (whose values span 0.8 eV). Nitrogen moves the valence edge, and this design may miss by another amount.", "quench_ps": 13.8, "partly_crystallised": false, "strongest_bragg_peak_of_the_cations": 0.25, "barriers_ev": {"electrons": 2.435, "holes": 0.937}, "r2scan_gap_at_one_k_point_ev": 1.631, "largest_force_left_ev_angstrom": 0.146, "structure_from_learned_potential": {"lattice_angstrom": [[9.567, 5.524, 0.0], [-9.567, 5.524, 0.0], [0.0, 0.0, 47.062]], "sites_fractional": [["Ga", 0.9971, 0.5014, 0.5964], ["Ga", 0.1622, 0.8339, 0.5899], ["Ga", 0.9973, 0.9948, 0.601], ["Ga", 0.1628, 0.3313, 0.5964], ["Ga", 0.336, 0.6712, 0.5975], ["Ga", 0.3296, 0.1724, 0.5934], ["Ga", 0.5013, 0.5039, 0.5921], ["Ga", 0.6647, 0.8383, 0.5947], ["Ga", 0.4928, 0.9987, 0.5965], ["Ga", 0.6622, 0.3294, 0.5946], ["Ga", 0.8309, 0.6684, 0.5963], ["Ga", 0.8219, 0.1629, 0.6003], ["N", 0.1663, 0.6679, 0.5824], ["N", 0.3287, 0.0026, 0.5824], ["N", 0.1588, 0.1653, 0.5824], ["N", 0.3295, 0.5003, 0.5829], ["N", 0.4969, 0.8362, 0.5821], ["N", 0.4999, 0.3352, 0.5805], ["N", 0.6674, 0.6725, 0.581], ["N", 0.8353, 0.0035, 0.5846], ["N", 0.6596, 0.1627, 0.582], ["N", 0.8302, 0.4995, 0.5835], ["N", 0.9962, 0.8326, 0.582], ["N", 0.9938, 0.3311, 0.5846], ["Ga", 0.1669, 0.6655, 0.5405], ["Ga", 0.3345, 0.0014, 0.5401], ["Ga", 0.1643, 0.1661, 0.5412], ["Ga", 0.332, 0.4997, 0.541], ["Ga", 0.4997, 0.8336, 0.5409], ["Ga", 0.5006, 0.3336, 0.5398], ["Ga", 0.6675, 0.6681, 0.5402], ["Ga", 0.8349, 0.0016, 0.5424], ["Ga", 0.6666, 0.1659, 0.5411], ["Ga", 0.833, 0.5002, 0.5413], ["Ga", 0.9981, 0.8341, 0.5405], ["Ga", 0.9983, 0.3318, 0.5421], ["N", 0.0, 0.5, 0.5274], ["N", 0.1667, 0.8333, 0.5274], ["N", 0.0, 0.0, 0.5274], ["N", 0.1667, 0.3333, 0.5274], ["N", 0.3333, 0.6667, 0.5274], ["N", 0.3333, 0.1667, 0.5274], ["N", 0.5, 0.5, 0.5274], ["N", 0.6667, 0.8333, 0.5274], ["N", 0.5, 0.0, 0.5274], ["N", 0.6667, 0.3333, 0.5274], ["N", 0.8333, 0.6667, 0.5274], ["N", 0.8333, 0.1667, 0.5274], ["Ga", 0.0, 0.5, 0.4858], ["Ga", 0.1667, 0.8333, 0.4858], ["Ga", 0.0, 0.0, 0.4858], ["Ga", 0.1667, 0.3333, 0.4858], ["Ga", 0.3333, 0.6667, 0.4858], ["Ga", 0.3333, 0.1667, 0.4858], ["Ga", 0.5, 0.5, 0.4858], ["Ga", 0.6667, 0.8333, 0.4858], ["Ga", 0.5, 0.0, 0.4858], ["Ga", 0.6667, 0.3333, 0.4858], ["Ga", 0.8333, 0.6667, 0.4858], ["Ga", 0.8333, 0.1667, 0.4858], ["N", 0.1667, 0.6667, 0.4722], ["N", 0.3333, 1.0, 0.4722], ["N", 0.1667, 0.1667, 0.4722], ["N", 0.3333, 0.5, 0.4722], ["N", 0.5, 0.8333, 0.4722], ["N", 0.5, 0.3333, 0.4722], ["N", 0.6667, 0.6667, 0.4722], ["N", 0.8333, 1.0, 0.4722], ["N", 0.6667, 0.1667, 0.4722], ["N", 0.8333, 0.5, 0.4722], ["N", 0.0, 0.8333, 0.4722], ["N", 1.0, 0.3333, 0.4722], ["Ga", 0.1667, 0.6667, 0.4306], ["Ga", 0.3333, 1.0, 0.4306], ["Ga", 0.1667, 0.1667, 0.4306], ["Ga", 0.3333, 0.5, 0.4306], ["Ga", 0.5, 0.8333, 0.4306], ["Ga", 0.5, 0.3333, 0.4306], ["Ga", 0.6667, 0.6667, 0.4306], ["Ga", 0.8333, 1.0, 0.4306], ["Ga", 0.6667, 0.1667, 0.4306], ["Ga", 0.8333, 0.5, 0.4306], ["Ga", 0.0, 0.8333, 0.4306], ["Ga", 1.0, 0.3333, 0.4306], ["N", 0.0, 0.5, 0.417], ["N", 0.1667, 0.8333, 0.417], ["N", 0.0, 0.0, 0.417], ["N", 0.1667, 0.3333, 0.417], ["N", 0.3333, 0.6667, 0.417], ["N", 0.3333, 0.1667, 0.417], ["N", 0.5, 0.5, 0.417], ["N", 0.6667, 0.8333, 0.417], ["N", 0.5, 0.0, 0.417], ["N", 0.6667, 0.3333, 0.417], ["N", 0.8333, 0.6667, 0.417], ["N", 0.8333, 0.1667, 0.417], ["Ga", 0.0, 0.5, 0.3754], ["Ga", 0.1667, 0.8333, 0.3754], ["Ga", 0.0, 0.0, 0.3754], ["Ga", 0.1667, 0.3333, 0.3754], ["Ga", 0.3333, 0.6667, 0.3754], ["Ga", 0.3333, 0.1667, 0.3754], ["Ga", 0.5, 0.5, 0.3754], ["Ga", 0.6667, 0.8333, 0.3754], ["Ga", 0.5, 0.0, 0.3754], ["Ga", 0.6667, 0.3333, 0.3754], ["Ga", 0.8333, 0.6667, 0.3754], ["Ga", 0.8333, 0.1667, 0.3754], ["N", 0.1667, 0.6667, 0.3618], ["N", 0.3333, 1.0, 0.3618], ["N", 0.1667, 0.1667, 0.3618], ["N", 0.3333, 0.5, 0.3618], ["N", 0.5, 0.8333, 0.3618], ["N", 0.5, 0.3333, 0.3618], ["N", 0.6667, 0.6667, 0.3618], ["N", 0.8333, 1.0, 0.3618], ["N", 0.6667, 0.1667, 0.3618], ["N", 0.8333, 0.5, 0.3618], ["N", 0.0, 0.8333, 0.3618], ["N", 1.0, 0.3333, 0.3618], ["H", 0.3333, 1.0, 0.3402], ["H", 0.1667, 0.1667, 0.3402], ["H", 0.3333, 0.5, 0.3402], ["H", 0.5, 0.8333, 0.3402], ["H", 0.6667, 0.6667, 0.3402], ["H", 0.6667, 0.1667, 0.3402], ["H", 0.8333, 0.5, 0.3402], ["H", 0.0, 0.8333, 0.3402], ["H", 1.0, 0.3333, 0.3402], ["Ga", 0.0018, 0.4999, 0.9995], ["Ga", 0.1605, 0.8263, 0.9993], ["Ga", 0.0084, 0.0024, 0.9988], ["Ga", 0.1735, 0.3411, 0.0027], ["Ga", 0.3425, 0.6736, 0.0025], ["Ga", 0.3352, 0.1694, 0.0048], ["Ga", 0.5019, 0.4995, 0.9982], ["Ga", 0.6741, 0.8389, 0.9996], ["Ga", 0.5026, 0.0071, 0.002], ["Ga", 0.6678, 0.3356, 0.9984], ["Ga", 0.8336, 0.6606, 0.9966], ["Ga", 0.8377, 0.1666, 0.0013], ["N", 0.1705, 0.6665, 0.0132], ["N", 0.3293, 0.9954, 0.0139], ["N", 0.1673, 0.1695, 0.0152], ["N", 0.3424, 0.5066, 0.0146], ["N", 0.5092, 0.8424, 0.0141], ["N", 0.5043, 0.3382, 0.0145], ["N", 0.669, 0.6681, 0.011], ["N", 0.84, 0.0007, 0.0135], ["N", 0.672, 0.1717, 0.0133], ["N", 0.8346, 0.4982, 0.0132], ["N", 0.9963, 0.8304, 0.0129], ["N", 0.0021, 0.3346, 0.0145], ["Ga", 0.1665, 0.6665, 0.0551], ["Ga", 0.332, 0.9981, 0.0556], ["Ga", 0.1655, 0.1663, 0.0561], ["Ga", 0.3353, 0.5007, 0.0558], ["Ga", 0.502, 0.8348, 0.0556], ["Ga", 0.5018, 0.3354, 0.0556], ["Ga", 0.6675, 0.6666, 0.054], ["Ga", 0.8346, 0.9999, 0.0551], ["Ga", 0.668, 0.1685, 0.0552], ["Ga", 0.8333, 0.4999, 0.0546], ["Ga", 0.9987, 0.8325, 0.0544], ["Ga", 0.0001, 0.3339, 0.0556], ["N", 0.0, 0.5, 0.0688], ["N", 0.1667, 0.8333, 0.0688], ["N", 0.0, 0.0, 0.0688], ["N", 0.1667, 0.3333, 0.0688], ["N", 0.3333, 0.6667, 0.0688], ["N", 0.3333, 0.1667, 0.0688], ["N", 0.5, 0.5, 0.0688], ["N", 0.6667, 0.8333, 0.0688], ["N", 0.5, 0.0, 0.0688], ["N", 0.6667, 0.3333, 0.0688], ["N", 0.8333, 0.6667, 0.0688], ["N", 0.8333, 0.1667, 0.0688], ["Ga", 0.0, 0.5, 0.1104], ["Ga", 0.1667, 0.8333, 0.1104], ["Ga", 0.0, 0.0, 0.1104], ["Ga", 0.1667, 0.3333, 0.1104], ["Ga", 0.3333, 0.6667, 0.1104], ["Ga", 0.3333, 0.1667, 0.1104], ["Ga", 0.5, 0.5, 0.1104], ["Ga", 0.6667, 0.8333, 0.1104], ["Ga", 0.5, 0.0, 0.1104], ["Ga", 0.6667, 0.3333, 0.1104], ["Ga", 0.8333, 0.6667, 0.1104], ["Ga", 0.8333, 0.1667, 0.1104], ["N", 0.1667, 0.6667, 0.124], ["N", 0.3333, 1.0, 0.124], ["N", 0.1667, 0.1667, 0.124], ["N", 0.3333, 0.5, 0.124], ["N", 0.5, 0.8333, 0.124], ["N", 0.5, 0.3333, 0.124], ["N", 0.6667, 0.6667, 0.124], ["N", 0.8333, 1.0, 0.124], ["N", 0.6667, 0.1667, 0.124], ["N", 0.8333, 0.5, 0.124], ["N", 0.0, 0.8333, 0.124], ["N", 1.0, 0.3333, 0.124], ["Ga", 0.1667, 0.6667, 0.1656], ["Ga", 0.3333, 1.0, 0.1656], ["Ga", 0.1667, 0.1667, 0.1656], ["Ga", 0.3333, 0.5, 0.1656], ["Ga", 0.5, 0.8333, 0.1656], ["Ga", 0.5, 0.3333, 0.1656], ["Ga", 0.6667, 0.6667, 0.1656], ["Ga", 0.8333, 1.0, 0.1656], ["Ga", 0.6667, 0.1667, 0.1656], ["Ga", 0.8333, 0.5, 0.1656], ["Ga", 0.0, 0.8333, 0.1656], ["Ga", 1.0, 0.3333, 0.1656], ["N", 0.0, 0.5, 0.1792], ["N", 0.1667, 0.8333, 0.1792], ["N", 0.0, 0.0, 0.1792], ["N", 0.1667, 0.3333, 0.1792], ["N", 0.3333, 0.6667, 0.1792], ["N", 0.3333, 0.1667, 0.1792], ["N", 0.5, 0.5, 0.1792], ["N", 0.6667, 0.8333, 0.1792], ["N", 0.5, 0.0, 0.1792], ["N", 0.6667, 0.3333, 0.1792], ["N", 0.8333, 0.6667, 0.1792], ["N", 0.8333, 0.1667, 0.1792], ["Ga", 0.0, 0.5, 0.2207], ["Ga", 0.1667, 0.8333, 0.2207], ["Ga", 0.0, 0.0, 0.2207], ["Ga", 0.1667, 0.3333, 0.2207], ["Ga", 0.3333, 0.6667, 0.2207], ["Ga", 0.3333, 0.1667, 0.2207], ["Ga", 0.5, 0.5, 0.2207], ["Ga", 0.6667, 0.8333, 0.2207], ["Ga", 0.5, 0.0, 0.2207], ["Ga", 0.6667, 0.3333, 0.2207], ["Ga", 0.8333, 0.6667, 0.2207], ["Ga", 0.8333, 0.1667, 0.2207], ["N", 0.1667, 0.6667, 0.2343], ["N", 0.3333, 1.0, 0.2343], ["N", 0.1667, 0.1667, 0.2343], ["N", 0.3333, 0.5, 0.2343], ["N", 0.5, 0.8333, 0.2343], ["N", 0.5, 0.3333, 0.2343], ["N", 0.6667, 0.6667, 0.2343], ["N", 0.8333, 1.0, 0.2343], ["N", 0.6667, 0.1667, 0.2343], ["N", 0.8333, 0.5, 0.2343], ["N", 0.0, 0.8333, 0.2343], ["N", 1.0, 0.3333, 0.2343], ["H", 0.3333, 1.0, 0.256], ["H", 0.1667, 0.1667, 0.256], ["H", 0.3333, 0.5, 0.256], ["H", 0.5, 0.8333, 0.256], ["H", 0.6667, 0.6667, 0.256], ["H", 0.6667, 0.1667, 0.256], ["H", 0.8333, 0.5, 0.256], ["H", 0.0, 0.8333, 0.256], ["H", 1.0, 0.3333, 0.256], ["Al", 0.8631, 0.0134, 0.9448], ["O", 0.4901, 0.5141, 0.7705], ["O", 0.7639, 0.1483, 0.6369], ["Be", 0.1864, 0.6185, 0.8005], ["O", 0.4254, 0.2234, 0.7833], ["O", 0.8665, 0.2402, 0.8171], ["O", 0.3329, 0.7846, 0.8718], ["Al", 0.274, 0.3368, 0.7331], ["Al", 0.2584, 0.8692, 0.8496], ["Be", 0.0093, 0.8626, 0.8819], ["O", 0.0028, 0.5785, 0.9087], ["Al", 0.11, 0.4999, 0.9045], ["O", 0.5779, 0.1738, 0.6866], ["Al", 0.1267, 0.9298, 0.9385], ["O", 0.3428, 0.2315, 0.6308], ["O", 0.7843, 0.0256, 0.8475], ["O", 0.0981, 0.0304, 0.8754], ["Al", 0.6928, 0.6546, 0.8803], ["Al", 0.4381, 0.4288, 0.8495], ["Al", 0.6176, 0.1456, 0.6509], ["Al", 0.4958, 0.7548, 0.6582], ["O", 0.3242, 0.6481, 0.7804], ["O", 0.0907, 0.7918, 0.8656], ["O", 0.3489, 0.9631, 0.7723], ["Al", 0.3346, 0.1535, 0.8943], ["Al", 0.4053, 0.1702, 0.6958], ["O", 0.2175, 0.7678, 0.8165], ["O", 0.9695, 0.2242, 0.7696], ["O", 0.7748, 0.3901, 0.7252], ["O", 0.3435, 0.2537, 0.8624], ["O", 0.4839, 0.3626, 0.6817], ["Al", 0.6706, 0.6123, 0.761], ["Al", 0.0609, 0.1782, 0.895], ["Al", 0.4201, 0.8849, 0.716], ["Al", 0.1831, 0.1776, 0.6498], ["Al", 0.6931, 0.2163, 0.7194], ["O", 0.5719, 0.6623, 0.6764], ["O", 0.0363, 0.8147, 0.7807], ["N", 0.3312, 0.675, 0.6376], ["Al", 0.5121, 0.5193, 0.6997], ["O", 0.1009, 0.5208, 0.8677], ["O", 0.2819, 0.7195, 0.7284], ["O", 0.3485, 0.4935, 0.7131], ["Al", 0.7745, 0.9185, 0.8775], ["Al", 0.6779, 0.678, 0.6456], ["O", 0.6471, 0.5556, 0.7232], ["Al", 0.1269, 0.0738, 0.7152], ["Al", 0.3186, 0.4906, 0.791], ["Al", 0.2049, 0.8931, 0.7951], ["O", 0.0022, 0.4791, 0.9607], ["O", 0.6897, 0.9797, 0.7869], ["O", 0.5463, 0.5144, 0.6309], ["O", 0.8485, 0.8112, 0.872], ["Al", 0.9248, 0.6284, 0.7794], ["Be", 0.3809, 0.7373, 0.7542], ["Al", 0.1965, 0.2028, 0.9511], ["Al", 0.2118, 0.5527, 0.7151], ["O", 0.6169, 0.5552, 0.8496], ["Al", 0.5989, 0.4359, 0.9361], ["N", 0.0952, 0.256, 0.8597], ["N", 0.2266, 0.1031, 0.6813], ["O", 0.294, 0.5711, 0.9142], ["N", 0.0327, 0.0252, 0.9577], ["O", 0.0074, 0.5353, 0.7863], ["O", 0.6131, 0.3095, 0.9606], ["Be", 0.3373, 0.8446, 0.6536], ["Al", 0.4572, 0.1615, 0.8166], ["Al", 0.518, 0.8664, 0.9494], ["O", 0.0306, 0.3214, 0.9138], ["N", 0.1886, 0.36, 0.9623], ["O", 0.8599, 0.5385, 0.8474], ["O", 0.4607, 0.9912, 0.6361], ["N", 0.5295, 0.8698, 0.7453], ["Al", 0.1782, 0.5027, 0.6478], ["N", 0.3033, 0.0056, 0.9224], ["Al", 0.0132, 0.3326, 0.9508], ["O", 0.7638, 0.8052, 0.7575], ["O", 0.8141, 0.1622, 0.7167], ["Be", 0.6741, 0.8844, 0.7605], ["Al", 0.4537, 0.146, 0.9452], ["O", 0.64, 0.8092, 0.6339], ["Al", 0.4172, 0.6937, 0.8857], ["O", 0.4825, 0.8639, 0.9139], ["O", 0.8114, 0.6052, 0.959], ["O", 0.5001, 0.011, 0.9622], ["Al", 0.5051, 0.3531, 0.6451], ["Al", 0.3738, 0.9217, 0.8986], ["Al", 0.1783, 0.1351, 0.8448], ["O", 0.3256, 0.1695, 0.9658], ["O", 0.1695, 0.3391, 0.6387], ["O", 0.4854, 0.4908, 0.9568], ["O", 0.5773, 0.3184, 0.8306], ["O", 0.8762, 0.0354, 0.9065], ["O", 0.1405, 0.5443, 0.6816], ["O", 0.6058, 0.7624, 0.8831], ["Al", 0.0903, 0.92, 0.669], ["Al", 0.9603, 0.6606, 0.937], ["O", 0.2134, 0.2096, 0.9144], ["Al", 0.41, 0.1233, 0.7519], ["O", 0.6196, 0.2959, 0.6339], ["O", 0.4867, 0.2704, 0.9164], ["O", 0.1685, 0.8091, 0.6601], ["O", 0.4419, 0.8495, 0.68], ["Al", 0.9937, 0.3703, 0.7924], ["O", 0.6886, 0.8892, 0.9589], ["O", 0.3764, 0.4003, 0.8149], ["O", 0.1078, 0.2238, 0.7168], ["O", 0.8744, 0.1678, 0.9616], ["O", 0.1074, 0.789, 0.9611], ["O", 0.5849, 0.1486, 0.7506], ["O", 0.9946, 0.8134, 0.9158], ["O", 0.361, 0.5341, 0.8622], ["O", 0.6743, 0.5539, 0.9089], ["O", 0.2619, 0.0285, 0.8233], ["O", 0.057, 0.1098, 0.814], ["Al", 0.0001, 0.6084, 0.8693], ["O", 0.0308, 0.5198, 0.6352], ["O", 0.8822, 0.6605, 0.7446], ["O", 0.3532, 0.2274, 0.7295], ["Be", 0.4226, 0.3606, 0.786], ["O", 0.9045, 0.6117, 0.6844], ["O", 0.546, 0.0637, 0.8113], ["O", 0.2451, 0.3199, 0.7699], ["O", 0.3987, 0.6926, 0.9639], ["Al", 0.7095, 0.4895, 0.8288], ["Al", 0.3435, 0.5242, 0.9473], ["Al", 0.9748, 0.2582, 0.7316], ["N", 0.1598, 0.4577, 0.8117], ["O", 0.3792, 0.0308, 0.8701], ["Al", 0.9471, 0.8474, 0.7473], ["Al", 0.9559, 0.1662, 0.8354], ["Al", 0.54, 0.9986, 0.7729], ["Al", 0.0422, 0.6244, 0.6662], ["Al", 0.8073, 0.5483, 0.7148], ["O", 0.007, 0.8955, 0.7076], ["O", 0.751, 0.5663, 0.7923], ["O", 0.0919, 0.4334, 0.7372], ["O", 0.832, 0.6942, 0.6345], ["Al", 0.0833, 0.1604, 0.778], ["N", 0.0452, 0.0046, 0.6388], ["Al", 0.7076, 0.0742, 0.8177], ["O", 0.3679, 0.0161, 0.7179], ["O", 0.0726, 0.034, 0.7533], ["Al", 0.1819, 0.4423, 0.849]]}, "structure_after_r2scan": {"lattice_angstrom": [[9.567, 5.524, 0.0], [-9.567, 5.524, 0.0], [0.0, 0.0, 47.062]], "sites_fractional": [["Ga", 0.9977, 0.5005, 0.5963], ["Ga", 0.1625, 0.834, 0.5912], ["Ga", 0.9979, 0.9934, 0.601], ["Ga", 0.1633, 0.3296, 0.5966], ["Ga", 0.3366, 0.6695, 0.5979], ["Ga", 0.3299, 0.1718, 0.5934], ["Ga", 0.5022, 0.5023, 0.5927], ["Ga", 0.6645, 0.8365, 0.5953], ["Ga", 0.4935, 0.9976, 0.5968], ["Ga", 0.6622, 0.3275, 0.5948], ["Ga", 0.8314, 0.6677, 0.596], ["Ga", 0.8226, 0.1618, 0.6001], ["N", 0.1672, 0.6681, 0.5827], ["N", 0.3294, 0.0021, 0.5826], ["N", 0.1594, 0.1647, 0.5822], ["N", 0.3304, 0.4988, 0.583], ["N", 0.4973, 0.8351, 0.5823], ["N", 0.5008, 0.3345, 0.5804], ["N", 0.6672, 0.6713, 0.581], ["N", 0.8349, 0.0018, 0.5846], ["N", 0.66, 0.1616, 0.5819], ["N", 0.8302, 0.498, 0.5835], ["N", 0.9968, 0.8315, 0.5818], ["N", 0.9947, 0.3303, 0.5844], ["Ga", 0.1671, 0.666, 0.5409], ["Ga", 0.3343, 0.0011, 0.5405], ["Ga", 0.1643, 0.1661, 0.5413], ["Ga", 0.3322, 0.4995, 0.5413], ["Ga", 0.4998, 0.8336, 0.5412], ["Ga", 0.5007, 0.3336, 0.5399], ["Ga", 0.6674, 0.6681, 0.5404], ["Ga", 0.8347, 0.0012, 0.5426], ["Ga", 0.6664, 0.1656, 0.5412], ["Ga", 0.8329, 0.4999, 0.5414], ["Ga", 0.9986, 0.834, 0.5406], ["Ga", 0.9984, 0.3316, 0.5422], ["N", 0.0, 0.5, 0.5274], ["N", 0.1667, 0.8333, 0.5274], ["N", 0.0, 0.0, 0.5274], ["N", 0.1667, 0.3333, 0.5274], ["N", 0.3333, 0.6667, 0.5274], ["N", 0.3333, 0.1667, 0.5274], ["N", 0.5, 0.5, 0.5274], ["N", 0.6667, 0.8333, 0.5274], ["N", 0.5, 0.0, 0.5274], ["N", 0.6667, 0.3333, 0.5274], ["N", 0.8333, 0.6667, 0.5274], ["N", 0.8333, 0.1667, 0.5274], ["Ga", 0.0, 0.5, 0.4858], ["Ga", 0.1667, 0.8333, 0.4858], ["Ga", 0.0, 0.0, 0.4858], ["Ga", 0.1667, 0.3333, 0.4858], ["Ga", 0.3333, 0.6667, 0.4858], ["Ga", 0.3333, 0.1667, 0.4858], ["Ga", 0.5, 0.5, 0.4858], ["Ga", 0.6667, 0.8333, 0.4858], ["Ga", 0.5, 0.0, 0.4858], ["Ga", 0.6667, 0.3333, 0.4858], ["Ga", 0.8333, 0.6667, 0.4858], ["Ga", 0.8333, 0.1667, 0.4858], ["N", 0.1667, 0.6667, 0.4722], ["N", 0.3333, 1.0, 0.4722], ["N", 0.1667, 0.1667, 0.4722], ["N", 0.3333, 0.5, 0.4722], ["N", 0.5, 0.8333, 0.4722], ["N", 0.5, 0.3333, 0.4722], ["N", 0.6667, 0.6667, 0.4722], ["N", 0.8333, 1.0, 0.4722], ["N", 0.6667, 0.1667, 0.4722], ["N", 0.8333, 0.5, 0.4722], ["N", 0.0, 0.8333, 0.4722], ["N", 1.0, 0.3333, 0.4722], ["Ga", 0.1667, 0.6667, 0.4306], ["Ga", 0.3333, 1.0, 0.4306], ["Ga", 0.1667, 0.1667, 0.4306], ["Ga", 0.3333, 0.5, 0.4306], ["Ga", 0.5, 0.8333, 0.4306], ["Ga", 0.5, 0.3333, 0.4306], ["Ga", 0.6667, 0.6667, 0.4306], ["Ga", 0.8333, 1.0, 0.4306], ["Ga", 0.6667, 0.1667, 0.4306], ["Ga", 0.8333, 0.5, 0.4306], ["Ga", 0.0, 0.8333, 0.4306], ["Ga", 1.0, 0.3333, 0.4306], ["N", 0.0, 0.5, 0.417], ["N", 0.1667, 0.8333, 0.417], ["N", 0.0, 0.0, 0.417], ["N", 0.1667, 0.3333, 0.417], ["N", 0.3333, 0.6667, 0.417], ["N", 0.3333, 0.1667, 0.417], ["N", 0.5, 0.5, 0.417], ["N", 0.6667, 0.8333, 0.417], ["N", 0.5, 0.0, 0.417], ["N", 0.6667, 0.3333, 0.417], ["N", 0.8333, 0.6667, 0.417], ["N", 0.8333, 0.1667, 0.417], ["Ga", 0.0, 0.5, 0.3754], ["Ga", 0.1667, 0.8333, 0.3754], ["Ga", 0.0, 0.0, 0.3754], ["Ga", 0.1667, 0.3333, 0.3754], ["Ga", 0.3333, 0.6667, 0.3754], ["Ga", 0.3333, 0.1667, 0.3754], ["Ga", 0.5, 0.5, 0.3754], ["Ga", 0.6667, 0.8333, 0.3754], ["Ga", 0.5, 0.0, 0.3754], ["Ga", 0.6667, 0.3333, 0.3754], ["Ga", 0.8333, 0.6667, 0.3754], ["Ga", 0.8333, 0.1667, 0.3754], ["N", 0.1667, 0.6667, 0.3618], ["N", 0.3333, 1.0, 0.3618], ["N", 0.1667, 0.1667, 0.3618], ["N", 0.3333, 0.5, 0.3618], ["N", 0.5, 0.8333, 0.3618], ["N", 0.5, 0.3333, 0.3618], ["N", 0.6667, 0.6667, 0.3618], ["N", 0.8333, 1.0, 0.3618], ["N", 0.6667, 0.1667, 0.3618], ["N", 0.8333, 0.5, 0.3618], ["N", 0.0, 0.8333, 0.3618], ["N", 1.0, 0.3333, 0.3618], ["H", 0.3333, 1.0, 0.3402], ["H", 0.1667, 0.1667, 0.3402], ["H", 0.3333, 0.5, 0.3402], ["H", 0.5, 0.8333, 0.3402], ["H", 0.6667, 0.6667, 0.3402], ["H", 0.6667, 0.1667, 0.3402], ["H", 0.8333, 0.5, 0.3402], ["H", 0.0, 0.8333, 0.3402], ["H", 1.0, 0.3333, 0.3402], ["Ga", 0.0004, 0.4976, 0.9995], ["Ga", 0.1604, 0.8245, 0.9992], ["Ga", 0.0075, 0.9996, 0.9987], ["Ga", 0.173, 0.3391, 0.0026], ["Ga", 0.3417, 0.6714, 0.0022], ["Ga", 0.3351, 0.1679, 0.0045], ["Ga", 0.5018, 0.4978, 0.9979], ["Ga", 0.6734, 0.8371, 0.9996], ["Ga", 0.5021, 0.0051, 0.0019], ["Ga", 0.667, 0.334, 0.9979], ["Ga", 0.8344, 0.6592, 0.9965], ["Ga", 0.8372, 0.1645, 0.0011], ["N", 0.17, 0.6644, 0.0133], ["N", 0.3293, 0.9943, 0.0139], ["N", 0.1671, 0.1678, 0.0152], ["N", 0.3423, 0.505, 0.0146], ["N", 0.5084, 0.8401, 0.0141], ["N", 0.504, 0.3369, 0.0144], ["N", 0.6689, 0.6665, 0.011], ["N", 0.8393, 0.999, 0.0136], ["N", 0.6718, 0.1703, 0.0132], ["N", 0.8338, 0.496, 0.0133], ["N", 0.9967, 0.8287, 0.0131], ["N", 0.0017, 0.3326, 0.0145], ["Ga", 0.1665, 0.6662, 0.055], ["Ga", 0.3319, 0.998, 0.0555], ["Ga", 0.1654, 0.1662, 0.0559], ["Ga", 0.3353, 0.5005, 0.0556], ["Ga", 0.5019, 0.8346, 0.0555], ["Ga", 0.5018, 0.3353, 0.0554], ["Ga", 0.6674, 0.6663, 0.0538], ["Ga", 0.8346, 0.9998, 0.055], ["Ga", 0.6681, 0.1685, 0.0549], ["Ga", 0.8331, 0.4995, 0.0544], ["Ga", 0.9987, 0.8324, 0.0544], ["Ga", 1.0, 0.3337, 0.0555], ["N", 0.0, 0.5, 0.0688], ["N", 0.1667, 0.8333, 0.0688], ["N", 0.0, 0.0, 0.0688], ["N", 0.1667, 0.3333, 0.0688], ["N", 0.3333, 0.6667, 0.0688], ["N", 0.3333, 0.1667, 0.0688], ["N", 0.5, 0.5, 0.0688], ["N", 0.6667, 0.8333, 0.0688], ["N", 0.5, 0.0, 0.0688], ["N", 0.6667, 0.3333, 0.0688], ["N", 0.8333, 0.6667, 0.0688], ["N", 0.8333, 0.1667, 0.0688], ["Ga", 0.0, 0.5, 0.1104], ["Ga", 0.1667, 0.8333, 0.1104], ["Ga", 0.0, 0.0, 0.1104], ["Ga", 0.1667, 0.3333, 0.1104], ["Ga", 0.3333, 0.6667, 0.1104], ["Ga", 0.3333, 0.1667, 0.1104], ["Ga", 0.5, 0.5, 0.1104], ["Ga", 0.6667, 0.8333, 0.1104], ["Ga", 0.5, 0.0, 0.1104], ["Ga", 0.6667, 0.3333, 0.1104], ["Ga", 0.8333, 0.6667, 0.1104], ["Ga", 0.8333, 0.1667, 0.1104], ["N", 0.1667, 0.6667, 0.124], ["N", 0.3333, 1.0, 0.124], ["N", 0.1667, 0.1667, 0.124], ["N", 0.3333, 0.5, 0.124], ["N", 0.5, 0.8333, 0.124], ["N", 0.5, 0.3333, 0.124], ["N", 0.6667, 0.6667, 0.124], ["N", 0.8333, 1.0, 0.124], ["N", 0.6667, 0.1667, 0.124], ["N", 0.8333, 0.5, 0.124], ["N", 0.0, 0.8333, 0.124], ["N", 1.0, 0.3333, 0.124], ["Ga", 0.1667, 0.6667, 0.1656], ["Ga", 0.3333, 1.0, 0.1656], ["Ga", 0.1667, 0.1667, 0.1656], ["Ga", 0.3333, 0.5, 0.1656], ["Ga", 0.5, 0.8333, 0.1656], ["Ga", 0.5, 0.3333, 0.1656], ["Ga", 0.6667, 0.6667, 0.1656], ["Ga", 0.8333, 1.0, 0.1656], ["Ga", 0.6667, 0.1667, 0.1656], ["Ga", 0.8333, 0.5, 0.1656], ["Ga", 0.0, 0.8333, 0.1656], ["Ga", 1.0, 0.3333, 0.1656], ["N", 0.0, 0.5, 0.1792], ["N", 0.1667, 0.8333, 0.1792], ["N", 0.0, 0.0, 0.1792], ["N", 0.1667, 0.3333, 0.1792], ["N", 0.3333, 0.6667, 0.1792], ["N", 0.3333, 0.1667, 0.1792], ["N", 0.5, 0.5, 0.1792], ["N", 0.6667, 0.8333, 0.1792], ["N", 0.5, 0.0, 0.1792], ["N", 0.6667, 0.3333, 0.1792], ["N", 0.8333, 0.6667, 0.1792], ["N", 0.8333, 0.1667, 0.1792], ["Ga", 0.0, 0.5, 0.2207], ["Ga", 0.1667, 0.8333, 0.2207], ["Ga", 0.0, 0.0, 0.2207], ["Ga", 0.1667, 0.3333, 0.2207], ["Ga", 0.3333, 0.6667, 0.2207], ["Ga", 0.3333, 0.1667, 0.2207], ["Ga", 0.5, 0.5, 0.2207], ["Ga", 0.6667, 0.8333, 0.2207], ["Ga", 0.5, 0.0, 0.2207], ["Ga", 0.6667, 0.3333, 0.2207], ["Ga", 0.8333, 0.6667, 0.2207], ["Ga", 0.8333, 0.1667, 0.2207], ["N", 0.1667, 0.6667, 0.2343], ["N", 0.3333, 1.0, 0.2343], ["N", 0.1667, 0.1667, 0.2343], ["N", 0.3333, 0.5, 0.2343], ["N", 0.5, 0.8333, 0.2343], ["N", 0.5, 0.3333, 0.2343], ["N", 0.6667, 0.6667, 0.2343], ["N", 0.8333, 1.0, 0.2343], ["N", 0.6667, 0.1667, 0.2343], ["N", 0.8333, 0.5, 0.2343], ["N", 0.0, 0.8333, 0.2343], ["N", 1.0, 0.3333, 0.2343], ["H", 0.3333, 1.0, 0.256], ["H", 0.1667, 0.1667, 0.256], ["H", 0.3333, 0.5, 0.256], ["H", 0.5, 0.8333, 0.256], ["H", 0.6667, 0.6667, 0.256], ["H", 0.6667, 0.1667, 0.256], ["H", 0.8333, 0.5, 0.256], ["H", 0.0, 0.8333, 0.256], ["H", 1.0, 0.3333, 0.256], ["Al", 0.8609, 0.0085, 0.9446], ["O", 0.4897, 0.5121, 0.7718], ["O", 0.7636, 0.1446, 0.6365], ["Be", 0.1888, 0.6128, 0.8002], ["O", 0.426, 0.2178, 0.7825], ["O", 0.8661, 0.2312, 0.8169], ["O", 0.331, 0.7743, 0.872], ["Al", 0.2518, 0.3382, 0.7322], ["Al", 0.2566, 0.8592, 0.8495], ["Be", 0.0094, 0.8542, 0.8816], ["O", 0.0025, 0.5699, 0.9083], ["Al", 0.1107, 0.4929, 0.9037], ["O", 0.5811, 0.1703, 0.6868], ["Al", 0.1246, 0.9222, 0.9383], ["O", 0.3441, 0.2353, 0.6303], ["O", 0.7821, 0.0165, 0.8473], ["O", 0.1025, 0.0221, 0.8756], ["Al", 0.6905, 0.6481, 0.8801], ["Al", 0.4435, 0.4154, 0.8482], ["Al", 0.6184, 0.1413, 0.6511], ["Al", 0.4973, 0.7479, 0.6589], ["O", 0.3255, 0.6432, 0.7803], ["O", 0.0877, 0.7805, 0.8651], ["O", 0.3506, 0.9575, 0.772], ["Al", 0.326, 0.1393, 0.8938], ["Al", 0.4077, 0.1664, 0.6957], ["O", 0.2192, 0.7615, 0.8162], ["O", 0.9729, 0.2206, 0.7689], ["O", 0.7894, 0.3872, 0.725], ["O", 0.3418, 0.2442, 0.8625], ["O", 0.4897, 0.3587, 0.682], ["Al", 0.6682, 0.6061, 0.7619], ["Al", 0.0592, 0.1712, 0.8948], ["Al", 0.4203, 0.8806, 0.7161], ["Al", 0.1845, 0.1737, 0.65], ["Al", 0.6968, 0.2128, 0.7192], ["O", 0.5776, 0.658, 0.677], ["O", 0.0378, 0.8085, 0.7811], ["N", 0.3326, 0.6692, 0.6379], ["Al", 0.517, 0.5132, 0.7004], ["O", 0.101, 0.5108, 0.8671], ["O", 0.2808, 0.7149, 0.7285], ["O", 0.3533, 0.4916, 0.7111], ["Al", 0.772, 0.9108, 0.8774], ["Al", 0.6827, 0.6754, 0.6462], ["O", 0.6486, 0.545, 0.7245], ["Al", 0.1438, 0.071, 0.7158], ["Al", 0.3202, 0.4862, 0.7912], ["Al", 0.2068, 0.8876, 0.795], ["O", 0.9989, 0.4739, 0.9608], ["O", 0.6882, 0.9724, 0.7868], ["O", 0.552, 0.5121, 0.631], ["O", 0.8476, 0.8046, 0.8724], ["Al", 0.9281, 0.6234, 0.7786], ["Be", 0.3817, 0.7339, 0.7545], ["Al", 0.1934, 0.197, 0.951], ["Al", 0.2206, 0.5536, 0.7137], ["O", 0.6198, 0.5535, 0.8488], ["Al", 0.5886, 0.4239, 0.935], ["N", 0.0934, 0.2463, 0.8596], ["N", 0.2333, 0.0979, 0.68], ["O", 0.2943, 0.5645, 0.9138], ["N", 0.0298, 0.0189, 0.9577], ["O", 0.0071, 0.5255, 0.7843], ["O", 0.6087, 0.3044, 0.9603], ["Be", 0.3371, 0.8386, 0.6539], ["Al", 0.4565, 0.1582, 0.816], ["Al", 0.5166, 0.8624, 0.9492], ["O", 0.0301, 0.3156, 0.9139], ["N", 0.187, 0.3559, 0.9622], ["O", 0.859, 0.5263, 0.8466], ["O", 0.4615, 0.9865, 0.6362], ["N", 0.5299, 0.8655, 0.745], ["Al", 0.1769, 0.4986, 0.648], ["N", 0.3005, 0.9961, 0.9225], ["Al", 0.0115, 0.3287, 0.9505], ["O", 0.7639, 0.7982, 0.7571], ["O", 0.814, 0.1547, 0.7159], ["Be", 0.6733, 0.8774, 0.7603], ["Al", 0.4488, 0.1378, 0.9448], ["O", 0.64, 0.8035, 0.6342], ["Al", 0.4159, 0.6822, 0.8845], ["O", 0.4846, 0.8614, 0.9139], ["O", 0.8153, 0.6039, 0.9594], ["O", 0.4981, 0.0061, 0.9624], ["Al", 0.5063, 0.3497, 0.6455], ["Al", 0.3718, 0.9124, 0.8986], ["Al", 0.178, 0.1284, 0.8446], ["O", 0.323, 0.1649, 0.9657], ["O", 0.1678, 0.3355, 0.6385], ["O", 0.4826, 0.4853, 0.9568], ["O", 0.5679, 0.3188, 0.8307], ["O", 0.8747, 0.0286, 0.9064], ["O", 0.1368, 0.5402, 0.6817], ["O", 0.6042, 0.7551, 0.8831], ["Al", 0.093, 0.9176, 0.669], ["Al", 0.9613, 0.6526, 0.9369], ["O", 0.2088, 0.2007, 0.9146], ["Al", 0.4076, 0.1172, 0.7515], ["O", 0.6177, 0.2898, 0.6337], ["O", 0.48, 0.2604, 0.9159], ["O", 0.1675, 0.803, 0.659], ["O", 0.4403, 0.8415, 0.6802], ["Al", 0.9929, 0.3629, 0.7929], ["O", 0.6871, 0.8855, 0.9592], ["O", 0.3678, 0.3861, 0.8147], ["O", 0.0992, 0.204, 0.7147], ["O", 0.8741, 0.1637, 0.9616], ["O", 0.1075, 0.7839, 0.9614], ["O", 0.5855, 0.146, 0.7499], ["O", 0.9941, 0.804, 0.9157], ["O", 0.3633, 0.5234, 0.8619], ["O", 0.6687, 0.5465, 0.9088], ["O", 0.2633, 0.0232, 0.8228], ["O", 0.0567, 0.1026, 0.8139], ["Al", 0.9989, 0.5971, 0.8686], ["O", 0.0308, 0.5164, 0.635], ["O", 0.892, 0.6587, 0.7437], ["O", 0.3404, 0.2153, 0.7289], ["Be", 0.4118, 0.3491, 0.7847], ["O", 0.8977, 0.6036, 0.6835], ["O", 0.5498, 0.0653, 0.8108], ["O", 0.247, 0.3123, 0.7695], ["O", 0.3971, 0.6883, 0.9638], ["Al", 0.7108, 0.4862, 0.8281], ["Al", 0.3422, 0.5196, 0.9471], ["Al", 0.9748, 0.2448, 0.7306], ["N", 0.1601, 0.4526, 0.8116], ["O", 0.3743, 0.0191, 0.8701], ["Al", 0.9509, 0.8433, 0.7467], ["Al", 0.9542, 0.1565, 0.8353], ["Al", 0.5421, 0.9958, 0.7725], ["Al", 0.0385, 0.6197, 0.6659], ["Al", 0.8105, 0.5425, 0.7152], ["O", 0.0185, 0.8927, 0.7074], ["O", 0.7538, 0.5609, 0.7917], ["O", 0.1225, 0.4158, 0.7354], ["O", 0.8362, 0.694, 0.6341], ["Al", 0.0848, 0.1533, 0.778], ["N", 0.0491, 0.0011, 0.6383], ["Al", 0.7065, 0.0665, 0.8176], ["O", 0.3682, 0.0113, 0.7175], ["O", 0.0749, 0.0274, 0.7536], ["Al", 0.1844, 0.4326, 0.8486]]}, "definitions": "The barrier for holes is the channel's valence edge less the insulator's, and that for electrons is the insulator's conduction edge less the channel's. By our own rule, the glass's valence edge passes over one filled level for every 20 anions, which in oxides usually puts it 0.2 to 0.7 eV under the highest, and with nitrogen can put it further. Its conduction edge passes over up to as many empty levels that are spread over fewer than ten atoms.", "run_times": ["r²SCAN and HSE06 on the channel's crystal (4 atoms): 11 s on 16 vCPUs (Intel Xeon).", "melt, quench and vibrations of the glass with PET-MAD, 6 runs (124 atoms): 2,206 to 2,318 s each on 4 vCPUs (AMD EPYC).", "r²SCAN relaxation of the glass in the DFT code, 6 runs (124 atoms): 86 to 354 s each on 16 vCPUs (AMD EPYC, Intel Xeon).", "levels of the glass in the DFT code, once with HSE06 and twice with dielectric-dependent PBE0, 6 runs (124 atoms): 117 to 276 s each on 16 vCPUs (AMD EPYC, Intel Xeon).", "melt and quench of the insulator on the channel with PET-MAD, 10 runs (312 atoms): 999 to 1,919 s each on 16 vCPUs (AMD EPYC, Intel Xeon).", "r²SCAN relaxation of the stack in the DFT code, 10 runs (402 atoms): 303 to 909 s each on 16 vCPUs (AMD EPYC, Intel Xeon)."]}